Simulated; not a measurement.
{"formula": "SrLaMgNbO6", "space_group": "I-4", "property": "band gap", "method": {"name": "HSE06, without phonons or spin–orbit coupling, but for the values that name the coupling", "program": "dft"}, "notes": ["Coordinates of k are in the reciprocal axes of the conventional cell."], "structure": {"cell": {"a": 5.595, "c": 8.054}, "sites": [["Sr", "2a", 0, 0, 0], ["La", "2b", 0, 0, 0.5], ["Mg", "2c", 0, 0.5, 0.25], ["Nb", "2d", 0, 0.5, 0.75], ["O", "4f", 0, 0.5, 0.5041], ["O", "8g", 0.1883, 0.1996, 0.7405]], "relaxed_in": "r²SCAN", "starting_structure": "a calculated one from the Alexandria database"}, "values": {"band_gap_eV": 5.16, "gap_type": "indirect", "valence_top_at": "Γ", "conduction_bottom_at": "zone-boundary point k = (0.5, 0.5, 0)", "least_direct_gap_eV": 5.19, "least_direct_gap_at": "zone-boundary point k = (0.5, 0.5, 0)", "band_gap_with_spin_orbit_eV": 5.15}, "ground_state": {"method": "r²SCAN", "program": "dft", "energy_above_hull_meV_per_atom": 1, "band_gap_eV": 4.04, "magnetic_order": "none"}, "notes_on_the_results": {"notes": ["The gap with spin–orbit coupling is HSE06's, less the 0.01 eV that the coupling takes from the gap in r²SCAN on this structure."], "on_the_method": {"known_error": "In our tests on 35 oxides of early transition metals to which it gave over 4 eV, HSE06's gap was always wider than the measured one, mostly an edge of absorption, by 1.0 eV on average."}}, "run_times": {"this_property": ["HSE06 single point with band energies (10 atoms, 4×4×4 k-mesh, bands at 4 k-points): 19 s on 16 vCPUs (AMD EPYC).", "r²SCAN+SOC single point with band energies (10 atoms, 4×4×4 k-mesh, with a search for the band edges over many further k-points): 14 s on 16 vCPUs (AMD EPYC).", "Together these used 8.8 vCPU-minutes.", "Of these, the runs added for a study of the band edges with spin–orbit coupling (methods run: r²SCAN+SOC) used 3.7 vCPU-minutes.", "A calculation may also rest on runs that weren't added for it."]}}